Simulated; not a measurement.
{"formula": "Rh3Ir5", "space_group": "Pmm2", "property": "relaxed structure and formation energy", "method": {"name": "r²SCAN", "program": "dft", "known_error": "On alloys and other crystals with few anions or none in our tests, it missed measured formation enthalpies by 0.05 eV per atom and volumes by 1.5% on average. Its competing phases and elements may have used any of our builds. Put on one zero, their energies agreed within 0.13 meV per atom in nine of ten, but about one magnetic run in fifty ended in another state."}, "notes": ["A learned potential took the relaxation's first steps, and DFT finished it. No distortion of lower symmetry was looked for, except any that an order of spins or orbitals brings, so the crystal may be unstable against one.", "The values with spin–orbit coupling rest on a further run, with no atom moved. All the others leave it out.", "The hull is built from a list of measured and predicted phases of these elements, in the same method. Most of those were relaxed by a learned potential and then loosely by DFT, which in a few left the potential's cell as it was.", "In our tests the cohesive energies of 22 transition metals missed by 0.4 eV per atom on average, and a compound carries its elements' errors in proportion.", "The states at the Fermi level are averaged over about 0.1 eV.", "A label such as Rh1 counts that element's sites, in the structure's order.", "The formation energy is relative to fcc Rh and fcc Ir."], "structure": {"cell": {"a": 2.707, "b": 5.413, "c": 7.655}, "sites": [["Rh", "1a", 0, 0, 0], ["Rh", "2h", 0.5, 0.2512, 0.2519], ["Ir", "1a", 0, 0, 0.5017], ["Ir", "1b", 0, 0.5, 0.0003], ["Ir", "1b", 0, 0.5, 0.5025], ["Ir", "2h", 0.5, 0.2505, 0.7508]], "relaxed_in": "r²SCAN", "before_relaxation": {"source": "a calculated one from the Alexandria database", "space_group": "Pmm2", "cell": {"a": 2.734, "b": 5.471, "c": 7.706}, "sites": [["Rh", "1a", 0, 0, 0], ["Rh", "2h", 0.5, 0.2514, 0.2529], ["Ir", "1a", 0, 0, 0.5031], ["Ir", "1b", 0, 0.5, 0], ["Ir", "1b", 0, 0.5, 0.5035], ["Ir", "2h", 0.5, 0.2507, 0.7512]]}}, "values": {"formation_energy_eV_per_atom": -0.016, "energy_above_hull_meV_per_atom": 11, "cohesive_energy_eV_per_atom": 6.51, "band_gap_eV": 0.0, "states_at_fermi_level_per_eV_per_atom": 0.99, "unenhanced_sommerfeld_coefficient_mJ_per_K2_per_mol_of_atoms": 2.34, "density_g_per_cm3": 18.8, "volume_Å3_per_atom": 14.02, "magnetic_order": "none", "formation_energy_with_spin_orbit_eV_per_atom": -0.025, "band_gap_with_spin_orbit_eV": 0.0, "states_at_fermi_level_with_spin_orbit_per_eV_per_atom": 0.99, "dimensions_of_bonding": 3, "is_polar": true, "nearest_neighbours_Å": {"Rh–Rh": 2.69, "Ir–Ir": 2.7, "Rh–Ir": 2.7}, "neighbours": {"Rh1": "6 Ir (4 at 2.70 and 2 at 2.71 Å) and 6 Rh (2 at 2.71 and 4 at 2.72 Å) [cuboctahedron]", "Rh2": "6 Rh (1 at 2.69, 2 at 2.71 and 3 at 2.72 Å) and 6 Ir at 2.71 Å [cuboctahedron]", "Ir1": "8 Ir (4 at 2.70 and 4 at 2.71 Å) and 4 Rh at 2.71 Å [cuboctahedron]", "Ir2": "6 Ir (4 at 2.70 and 2 at 2.71 Å) and 6 Rh at 2.71 Å [cuboctahedron]", "Ir3": "8 Ir (4 at 2.70 and 4 at 2.71 Å) and 4 Rh at 2.71 Å [cuboctahedron]", "Ir4": "10 Ir (7 at 2.70 and 3 at 2.71 Å) and 2 Rh at 2.70 Å [cuboctahedron]"}, "lowest_mixture_of_other_formulas": [{"formula": "RhIr2", "space_group": "Immm", "share_of_atoms": 0.625, "formation_energy_eV_per_atom": -0.027, "structure_is_from": "Alexandria"}, {"formula": "Rh4Ir5", "space_group": "I4/mmm", "share_of_atoms": 0.375, "formation_energy_eV_per_atom": -0.028, "structure_is_from": "OQMD"}], "energy_above_that_mixture_meV_per_atom": 11}, "notes_on_the_results": {"notes": ["Another structure of this formula, one from Alexandria in space group P4/mmm, lies 1 meV per atom above the crystal, which counts as a tie, and has nearly the same volume.", "No lower state came from starting with parallel or opposed spins."]}, "run_times": {"relaxation_and_ground_state": ["The learned potential PET-MAD, first guess at the structure, which DFT may not use (8 atoms): 11 s on 4 vCPUs (Intel Xeon).", "r²SCAN single point, 19 runs (8 atoms): from 19 s (320 k-points, light settings) to 78 s (300 k-points, spin-polarised, light settings) on 4 vCPUs (Intel Xeon), summing to 15 min.", "r²SCAN single point, 3 runs (16 atoms, spin-polarised, light settings): from 24 s (160 k-points) to 64 s (150 k-points) on 16 vCPUs (Intel Xeon), summing to 2.3 min.", "r²SCAN relaxation (8 atoms, 336 k-points, 5 steps): 12 s on 16 vCPUs (Intel Xeon).", "r²SCAN single point with band energies (8 atoms, 400 k-points, bands at 338 k-points): 22 s on 16 vCPUs (Intel Xeon).", "r²SCAN single point with density of states (8 atoms, 162 k-points, 1,296-point k-mesh for the density of states): 34 s on 4 vCPUs (Intel Xeon).", "r²SCAN+SOC single point with density of states (8 atoms, 162 k-points, 1,296-point k-mesh for the density of states): 37 s on 16 vCPUs (Intel Xeon).", "Together these used 1.9 vCPU-hours."]}}